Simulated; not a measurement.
{"formula": "ZnInAlTe4", "space_group": "I-4", "property": "quasiparticle band gap", "method": {"name": "G₀W₀ from r²SCAN, without phonons or spin–orbit coupling, but for the values that name the coupling", "program": "dft", "known_error": "In our tests on 16 semiconductors with heavy atoms, none an oxide, G₀W₀ from r²SCAN missed the measured band gap by 0.2 eV on average without spin–orbit coupling, and by 0.13 with it."}, "notes": ["For the gap with spin–orbit coupling, each band edge is moved as the coupling moves it in r²SCAN.", "The DFT code gives the quasiparticle levels, and our own scripts extrapolate them in plane waves and k-points and interpolate them onto a denser mesh of k-points.", "Coordinates of k are in the reciprocal axes of the conventional cell."], "caution": "Some of these results are doubtful; see the notes after them.", "structure": {"cell": {"a": 6.145, "c": 11.891}, "sites": [["Zn", "2a", 0, 0, 0], ["In", "2b", 0, 0, 0.5], ["Al", "2c", 0, 0.5, 0.25], ["Te", "8g", 0.2279, 0.2502, 0.8618]], "relaxed_in": "r²SCAN+rVV10", "starting_structure": "a calculated one, made by putting other elements into a structure from the Materials Project or the Crystallography Open Database and relaxing it with the learned potential PET-OMat"}, "values": {"band_gap_eV": 2.21, "gap_type": "indirect, but nearly direct", "valence_top_at": "Γ", "conduction_bottom_at": "zone-boundary point k = (0, 0, 1)", "least_direct_gap_eV": 2.24, "least_direct_gap_at": "Γ", "numerical_error_eV": 0.06, "quasiparticle_weight_at_valence_top": 0.78, "quasiparticle_weight_at_conduction_bottom": 0.79, "gap_between_the_same_states_in_r²SCAN_eV": 1.48, "gap_between_the_same_states_with_bare_exchange_eV": 6.6, "band_gap_with_spin_orbit_eV": 1.95, "least_direct_gap_with_spin_orbit_eV": 1.98}, "ground_state": {"method": "r²SCAN+rVV10", "program": "dft", "energy_above_hull_meV_per_atom": 0, "band_gap_eV": 1.46, "band_gap_with_spin_orbit_eV": 1.2, "magnetic_order": "none"}, "notes_on_the_results": {"notes": ["G₀W₀ starts from r²SCAN without rVV10, whose gap on this structure is 1.48 eV.", "Other k-points, in another valley or along a flat band, lie so near an edge in energy that whether the gap is direct is too close to tell. Taken at face value, the conduction band is 0.03 eV higher at Γ than at the zone-boundary point k = (0, 0, 1).", "On 64 k-points, with the screening and the empty bands cut off at 100 eV, G₀W₀'s gap is an unconverged 2.10 eV. Extrapolating the mesh, from 32 and 64 points, changes that by +0.02 eV. Extrapolating the basis, by runs with harder PAW files and cutoffs of up to 260 eV on a coarser mesh, and by a remainder that is fitted to higher cutoffs in small cells, changes it by +0.09 eV. The numerical error is about ±0.06 eV, mostly from the basis."]}, "run_times": {"this_property": ["G₀W₀@r²SCAN quasiparticle energies with their ground state, 4 runs (7 atoms): from 11 s (4 k-points, 556 bands, 100 eV screening cutoff) to 71 s (32 k-points, 556 bands, 100 eV screening cutoff) on 4 vCPUs (Intel Xeon), summing to 2.7 min.", "G₀W₀@r²SCAN quasiparticle energies with their ground state, 2 runs (7 atoms): 19 s (4 k-points, 2,195 bands, 260 eV screening cutoff) and 63 s (4×4×4 k-mesh, 556 bands, 100 eV screening cutoff) on 16 vCPUs.", "r²SCAN+rVV10 single point with band energies (7 atoms, 4×4×4 k-mesh, bands at 11 k-points): 13 s on 4 vCPUs (Intel Xeon).", "r²SCAN single point, 2 runs (7 atoms): 10 s (4×4×4 k-mesh) and 17 s (200 k-points) on 4 vCPUs (AMD EPYC).", "r²SCAN single point with band energies, 2 runs (7 atoms, 4×4×4 k-mesh): 16 s (bands at 27 k-points) and 22 s (bands at 62 k-points) on 4 vCPUs (AMD EPYC).", "r²SCAN+SOC single point with band energies (7 atoms, 4×4×4 k-mesh, with a search for the band edges over many further k-points): 16 s on 16 vCPUs (Intel Xeon).", "Together these used 42 vCPU-minutes."]}}